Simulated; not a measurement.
{"formula": "C6H9ClN2O2", "space_group": "C2/c", "property": "band gap", "method": {"name": "HSE06, without phonons or spin–orbit coupling, but for the values that name the coupling", "program": "dft", "known_error": "In our tests on crystals of molecules or rare-gas atoms, HSE06's gap was 2 to 4.6 eV narrower than our G₀W₀'s and 3.8 narrower than one measured band gap, though 0.3 above one edge of absorption."}, "notes": ["Coordinates of k are in the reciprocal axes of the conventional cell."], "values": {"band_gap_eV": 5.46, "gap_type": "indirect", "valence_top_at": "zone-boundary point k = (1, 0, 0)", "conduction_bottom_at": "zone-boundary point k = (0.5, 0.5, 0)", "least_direct_gap_eV": 5.52, "least_direct_gap_at": "zone-boundary point k = (0.5, 0.5, 0)", "band_gap_with_spin_orbit_eV": 5.46}, "structure": {"cell": {"a": 21.05, "b": 6.462, "c": 12.759, "beta": 125.91}, "sites": [["C", "8f", 0.0288, 0.096, 0.1531], ["C", "8f", 0.0291, 0.3948, 0.4058], ["C", "8f", 0.0466, 0.1911, 0.4202], ["C", "8f", 0.0859, 0.4324, 0.9637], ["C", "8f", 0.1283, 0.11, 0.4989], ["C", "8f", 0.1851, 0.2888, 0.5353], ["H", "8f", 0.0686, 0.3107, 0.001], ["H", "8f", 0.0951, 0.3651, 0.8948], ["H", "8f", 0.0971, 0.1446, 0.7233], ["H", "8f", 0.1377, 0.0029, 0.9453], ["H", "8f", 0.142, 0.0317, 0.5861], ["H", "8f", 0.1609, 0.4417, 0.6512], ["H", "8f", 0.1851, 0.3344, 0.453], ["H", "8f", 0.2064, 0.4111, 0.1058], ["H", "8f", 0.2444, 0.2495, 0.6176], ["O", "8f", 0.0401, 0.1065, 0.6683], ["O", "8f", 0.0486, 0.4278, 0.168], ["N", "8f", 0.0866, 0.2318, 0.2062], ["N", "8f", 0.1619, 0.4785, 0.5727], ["Cl", "8f", 0.2014, 0.2825, 0.8285]], "relaxed_in": "r²SCAN+rVV10", "starting_structure": "a measured one from the Crystallography Open Database"}, "ground_state": {"method": "r²SCAN+rVV10", "program": "dft", "energy_above_hull_meV_per_atom": 275, "band_gap_eV": 4.46, "magnetic_order": "none"}, "notes_on_the_results": {"notes": ["Spin–orbit coupling doesn't change the gap in r²SCAN on this structure, and so is taken not to change HSE06's.", "The remaining notes are on the crystal's structure and ground state.", "Its volume ends 8% smaller than in the measured structure from which it began. The calculation leaves out thermal and zero-point expansion.", "The crystal's relaxation began in space group P-1 with 80 atoms in the primitive cell, and ended within 0.03 Å of the higher symmetry of space group C2/c.", "Another structure of this formula, a measured one (COD 7214292) in space group Pca2_1, made of separate Cl and C₆H₉O₂N₂ groups whose atoms are bonded differently, lies 65 meV per atom below the crystal."]}, "run_times": {"this_property": ["HSE06 single point with band energies (80 atoms, 8 k-points, bands at 4 k-points): 52 s on 32 vCPUs (Intel Xeon).", "r²SCAN single point, 2 runs (80 atoms): 17 s (16 k-points) and 47 s (64 k-points) on 16 vCPUs (Intel Xeon).", "r²SCAN single point with band energies, 2 runs (80 atoms, 16 k-points): 15 s (bands at 36 k-points) and 27 s (bands at 78 k-points) on 16 vCPUs (AMD EPYC).", "r²SCAN+SOC single point with band energies (80 atoms, 16 k-points, with a search for the band edges over many further k-points): 62 s on 16 vCPUs (Intel Xeon).", "Together these used 73 vCPU-minutes.", "Of these, the runs added for a study of the band edges with spin–orbit coupling (methods run: r²SCAN, r²SCAN+SOC) used 45 vCPU-minutes.", "A calculation may also rest on runs that weren't added for it."]}}